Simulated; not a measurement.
{"formula": "Cs2NaMnI6", "space_group": "P-3m1", "property": "relaxed structure and formation energy", "method": {"name": "r²SCAN+U+rVV10 (U = 1.7 eV on Mn)", "program": "dft", "known_error": "On oxides and halides with a U in our tests, it missed measured formation enthalpies by 0.03 eV per atom and volumes by 2% on average. Its competing phases and elements may have used any of our builds. Put on one zero, their energies agreed within 0.13 meV per atom in nine of ten, but about one magnetic run in fifty ended in another state."}, "notes": ["A learned potential took the relaxation's first steps, and DFT finished it. No distortion of lower symmetry was looked for, except any that an order of spins or orbitals brings, so the crystal may be unstable against one.", "The values with spin–orbit coupling rest on a further run, with no atom moved and the spins started along c. All the others leave it out.", "The hull is built from a list of measured and predicted phases of these elements, in the same method. Most of those were relaxed by a learned potential and then loosely by DFT, which in a few left the potential's cell as it was.", "The energies of the metals with a U, and of O₂, F₂ and Cl₂, each have a shift that is fitted to measured formation enthalpies.", "The states at the Fermi level are averaged over about 0.1 eV.", "The formation energy is relative to bcc Cs, bcc Na, Mn's fitted energy and solid I₂.", "Our list of phases has no other structure of this formula, so none was compared.", "r²SCAN+U+rVV10 can choose the wrong magnetic order, or give one to a crystal that really has none."], "caution": "Some of these results are doubtful; see the notes after them.", "structure": {"cell": {"a": 8.046, "c": 7.21}, "sites": [["Cs", "2d", "1/3", "2/3", 0.2594], ["Na", "1a", 0, 0, 0], ["Mn", "1b", 0, 0, 0.5], ["I", "6i", 0.1689, 0.8311, 0.725]], "relaxed_in": "r²SCAN+U+rVV10 (U = 1.7 eV on Mn)", "before_relaxation": {"source": "a calculated one from the Alexandria database", "space_group": "P-3m1", "cell": {"a": 8.25, "c": 7.636}, "sites": [["Cs", "2d", "1/3", "2/3", 0.2971], ["Na", "1a", 0, 0, 0], ["Mn", "1b", 0, 0, 0.5], ["I", "6i", 0.1616, 0.8384, 0.7143]]}}, "values": {"formation_energy_eV_per_atom": -1.242, "energy_above_hull_meV_per_atom": 52, "band_gap_eV": 0.0, "states_at_fermi_level_per_eV_per_atom": 0.18, "unenhanced_sommerfeld_coefficient_mJ_per_K2_per_mol_of_atoms": 0.43, "density_g_per_cm3": 4.54, "volume_Å3_per_atom": 40.42, "magnetic_order": "ferromagnetic", "kind_of_order_is_decided_in_this_method": false, "net_moment_μB_per_formula_unit": 4.0, "formation_energy_with_spin_orbit_eV_per_atom": -1.234, "band_gap_with_spin_orbit_eV": 0.0, "states_at_fermi_level_with_spin_orbit_per_eV_per_atom": 0.27, "dimensions_of_bonding": 3, "is_polar": false, "nearest_neighbours_Å": {"Mn–I": 2.86, "Na–I": 3.08, "Cs–I": 4.02}, "neighbours": {"Cs": "12 I (6 at 4.02, 3 at 4.06 and 3 at 4.48 Å) [CsI₁₂ anticuboctahedron]", "Na": "6 I at 3.08 Å [NaI₆ octahedron, angles 83 to 97°]", "Mn": "6 I at 2.86 Å [MnI₆ octahedron]", "I": "1 Mn at 2.86 Å, 1 Na at 3.08 Å and 4 Cs (2 at 4.02, 1 at 4.06 and 1 at 4.48 Å)"}, "shortest_distances_of_other_pairs_Å": {"Na–Mn": 3.6}, "lowest_mixture_of_other_formulas": [{"formula": "CsMnI3", "space_group": "P6_3/mmc", "share_of_atoms": 0.5, "formation_energy_eV_per_atom": -1.257, "structure_is_from": "the Materials Project"}, {"formula": "CsI3", "space_group": "Pnma", "share_of_atoms": 0.2, "formation_energy_eV_per_atom": -0.954, "structure_is_from": "the Materials Project"}, {"formula": "NaI", "space_group": "Fm-3m", "share_of_atoms": 0.2, "formation_energy_eV_per_atom": -1.472, "structure_is_from": "the Materials Project"}, {"formula": "CsI", "space_group": "Pm-3m", "share_of_atoms": 0.1, "formation_energy_eV_per_atom": -1.802, "structure_is_from": "the Materials Project"}], "energy_above_that_mixture_meV_per_atom": 52}, "notes_on_the_results": {"notes": ["Through its 6 I, Na shares faces with 2 Mn. Through its 6 I, Mn shares faces with 2 Na. That count leaves out Cs.", "The magnetic order is undecided, since the lowest states are too close to rank with confidence.", "The Mn ions lie on a symmetry axis and, by a rough count from the net moment, may have their d level partly filled. Uniform strains that split it led to no clearly lower state, but no run started from a Jahn–Teller distortion that alternates from ion to ion. So r²SCAN+U+rVV10 could have missed a gap that needs such a distortion, or an order of the orbitals or charges.", "Occupations of the d shells' natural orbitals, out of 1 for each spin, with U = 1.7 eV on Mn: Mn, majority 1.00 × 3, 0.95 × 2 and minority 0.15 × 2, 0.03 × 3.", "The electrons with a U may settle in several states, and this is the lowest that a search found in this cell.", "It has no gap, as the valence and conduction bands overlap, by at least 0.46 eV.", "With spin–orbit coupling it has no gap, as the valence and conduction bands, of both spins together, overlap by at least 0.24 eV. Without it there is none, as they overlap by at least 0.46 eV. The two overlaps come from different k-points, so a change in them needn't all be the coupling's.", "The crystal comes out as a metal with its U, which suits insulators: a U favours moments, and an order of charges or orbitals that would open a gap can be missed."]}, "run_times": {"relaxation_and_ground_state": ["The learned potential PET-OMat, first guess at the structure, which DFT may not use (10 atoms): 11 s on 4 vCPUs (AMD EPYC).", "r²SCAN+U+rVV10 single point, 7 runs (10 atoms, spin-polarised): from 11 s (18 k-points, light settings) to 23 s (3×3×3 k-mesh) on 4 vCPUs (Intel Xeon), summing to 1.9 min.", "r²SCAN+U+rVV10 single point, 8 runs (spin-polarised, light settings): from 8 s (10 atoms, 128 k-points) to 26 s (40 atoms, 20 k-points) on 16 vCPUs, summing to 2.4 min.", "r²SCAN+U+rVV10 search for the lowest filling of the orbitals, 2 runs (10 atoms, 9 k-points, spin-polarised, light settings): 21 to 25 s each on 4 vCPUs (Intel Xeon).", "r²SCAN+U+rVV10 relaxation, 4 runs (spin-polarised): from 22 s (10 atoms, 252 k-points, 2 steps) to 47 s (20 atoms, 144 k-points, 2 steps) on 16 vCPUs (Intel Xeon), summing to 2.4 min.", "r²SCAN+U+rVV10 single point with band energies, 2 runs (10 atoms, 288 k-points, spin-polarised): 19 s (bands at 12 k-points) and 38 s (bands at 93 k-points) on 16 vCPUs (Intel Xeon).", "r²SCAN+U+rVV10 single point with density of states (10 atoms, 4×4×4 k-mesh, 8×8×8 k-mesh for the density of states, spin-polarised): 23 s on 16 vCPUs (Intel Xeon).", "r²SCAN+U+rVV10+SOC single point with density of states (10 atoms, 4×4×4 k-mesh, 8×8×8 k-mesh for the density of states): 26 s on 16 vCPUs (AMD EPYC).", "r²SCAN+U+rVV10+SOC single point with band energies (10 atoms, 4×4×4 k-mesh, bands at 14 k-points): 51 s on 16 vCPUs (Intel Xeon).", "Together these used 2.2 vCPU-hours."]}}